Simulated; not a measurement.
{"formula": "Sr2Ag(AsO4)2", "space_group": "C2/m", "property": "altermagnetism and spin splitting", "method": {"name": "r²SCAN", "program": "dft", "known_error": "Its classing of a given order agreed with a second analysis for all 137 antiferromagnets in our tests, so it is as sure as the calculated order and structure."}, "notes": ["The remaining notes are on the crystal's structure and ground state.", "r²SCAN can choose the wrong magnetic order, or give one to a crystal that really has none."], "caution": "The crystal's structure or ground state is in some doubt; see the notes after the results.", "values": {"is_altermagnet": false, "largest_spin_moment_within_a_sphere_μB": 0.45}, "structure": {"cell": {"a": 12.043, "b": 5.409, "c": 6.699, "beta": 108.06}, "sites": [["Ag", "2a", 0, 0, 0], ["Sr", "4i", 0.3319, 0, 0.2792], ["As", "4i", 0.3494, 0, 0.7798], ["O", "4i", 0.216, 0, 0.6024], ["O", "4i", 0.4536, 0, 0.6644], ["O", "8j", 0.142, 0.2522, 0.0565]], "relaxed_in": "r²SCAN", "starting_structure": "a calculated one, made by putting other elements into a structure from the Materials Project or the Crystallography Open Database and relaxing it with the learned potential PET-OMat"}, "ground_state": {"method": "r²SCAN", "program": "dft", "energy_above_hull_meV_per_atom": 21, "magnetic_order": "antiferromagnetic"}, "notes_on_the_results": {"notes": ["In the calculated order, spins are opposed in all of the Ag–Ag pairs at 5.41 Å and in half at 6.60 Å. The real crystal's pattern can be another.", "It isn't an altermagnet, since a translation takes one spin's atoms to the other's, which makes the two spins' bands the same at every k-point. None of the orders that were searched is one.", "The remaining notes are on the crystal's structure and ground state.", "Without a U, the gap in r²SCAN of a compound with moments on an open d shell can be several times too narrow."]}}